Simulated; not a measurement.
{"formula": "BaSnF4", "space_group": "Cmcm", "property": "effective masses", "method": {"name": "r²SCAN without spin–orbit coupling or phonons, as the bare bands' conductivity masses, averaged over each edge's carriers at 300 K", "program": "The DFT code and BoltzTraP2 26.3.1", "known_error": "In our tests against HSE06 with spin–orbit coupling, r²SCAN's mean masses were 8% off for the electrons of 12 semiconductors and 13% off for the holes of nine, which were mostly too light."}, "notes": ["The layers lie in the ac plane.", "A carrier's mass is the harmonic mean over directions.", "The distance to the next band is the least at one k-point, among the states within 0.1 eV of the edge.", "Values are capped at 50 mₑ. A heavier mass is only rough, and the interpolation's noise can make it far too light.", "Coordinates of k are in the reciprocal axes of the conventional cell.", "The remaining notes are on the crystal's structure and ground state.", "The gap of a halide in r²SCAN is typically 25 to 35% too narrow, by our tests."], "caution": "The crystal's structure or ground state is in some doubt; see the notes after the results.", "structure": {"cell": {"a": 4.278, "b": 14.616, "c": 7.99}, "sites": [["Ba", "4c", 0, 0.2075, 0.25], ["Sn", "4c", 0, 0.9316, 0.25], ["F", "4c", 0, 0.3901, 0.25], ["F", "4c", 0, 0.6204, 0.25], ["F", "8f", 0, 0.1772, 0.5821]], "relaxed_in": "r²SCAN", "starting_structure": "a calculated one from the Alexandria database"}, "values": {"electron_mass_mₑ": 1.5, "electron_masses_by_direction_mₑ": {"along c": 0.56, "along a": 5.0, "along b": "over 50"}, "electron_mass_within_layers_mₑ": 1.0, "electron_density_of_states_mass_mₑ": 3.9, "effective_density_of_conduction_states_at_300_K_per_cm3": 1.9e+20, "conduction_bottom_at": "zone-boundary point k = (0, 1, 0)", "distance_to_the_next_conduction_band_eV": 1.75, "hole_mass_mₑ": 2.5, "hole_masses_by_direction_mₑ": {"along c": 1.5, "along a": 1.9, "along b": "over 50"}, "hole_mass_within_layers_mₑ": 1.7, "hole_density_of_states_mass_mₑ": 4.4, "effective_density_of_valence_states_at_300_K_per_cm3": 2.3e+20, "valence_top_at": "zone-boundary point k = (0.5, 0.5, 0)", "distance_to_the_next_valence_band_eV": 0.37}, "ground_state": {"method": "r²SCAN", "program": "dft", "energy_above_hull_meV_per_atom": 93, "magnetic_order": "none"}, "notes_on_the_results": {"notes": ["Electrons, whose edge lies at the zone-boundary point k = (0, 1, 0): 0.56 mₑ along c, 4.98 along a and 110 along b, with a harmonic mean of 1.50. Within the layers the mass runs from 0.56 mₑ along c to 4.98 along a, with a harmonic mean of 1.00. Their density-of-states mass, with all bands and valleys, is 3.91 mₑ. At the edge's own wavevector, the next band lies 1.79 eV higher. Among the states within 0.1 eV of the edge, that vertical distance falls to about 1.75 eV.", "Holes, whose edge lies at the zone-boundary point k = (0.5, 0.5, 0): 1.52 mₑ along c, 1.86 along a and 56 along b, with a harmonic mean of 2.48. Within the layers the mass runs from 1.52 mₑ along c to 1.86 along a, with a harmonic mean of 1.68. Their density-of-states mass, with all bands and valleys, is 4.37 mₑ. At the edge's own wavevector, the next band lies 0.53 eV lower. Among the states within 0.1 eV of the edge, that vertical distance falls to about 0.37 eV.", "The remaining notes are on the crystal's structure and ground state.", "The crystal's relaxation began in space group P2_1/m with 12 atoms in the primitive cell, and ended within 0.03 Å of the higher symmetry of space group Cmcm.", "The crystal lies 93 meV per atom above another structure of this formula, one from the Materials Project in space group P4/nmm."]}, "run_times": {"this_property": ["r²SCAN single point with band energies, 5 runs (12 atoms, 45 k-points): from 8 s (bands at 78 k-points) to 10 s (bands at 320 k-points) on 16 vCPUs (AMD EPYC), summing to 43 s.", "r²SCAN single point with band energies (12 atoms, 45 k-points, bands at 1 k-point): 8 s on 4 vCPUs (Intel Xeon).", "BoltzTraP2, band interpolation and Boltzmann transport (12 atoms, 3 bands, 594 irreducible k-points): 5 s on 4 vCPUs (AMD EPYC).", "Together these used 12 vCPU-minutes."]}}